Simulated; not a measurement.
{"formula": "LaNiPuO6", "space_group": "P-31c", "property": "magnetic ground state among collinear orders", "method": {"name": "r²SCAN+U (U = 2.4 eV on Ni)", "program": "dft", "known_error": "On oxides and halides with a U in our tests, it told rightly whether a magnet has a net moment or is an antiferromagnet in 158 of 184, missed measured ordered moments by 0.3 μB on average, and gave an order to 10 of 11 that really have none."}, "notes": ["The moments are spins alone, and a site's is that within a sphere whose radius is about 0.4 of its atom's shortest bond.", "The values with spin–orbit coupling rest on a further run, with no atom moved and the spins started along c. All the others leave it out. A small change in an actinide's spin doesn't show that the coupling matters little.", "A partly filled 5f shell has several states in r²SCAN, and a calculation can end in one that is up to 0.1 eV per atom above the lowest, with another gap and another ranking of the magnetic orders.", "The moments on plutonium are the spins alone, without the orbital moment, which opposes the spin and is usually as large or larger. The real moments on plutonium, and their order, may be quite different, or they may vanish.", "r²SCAN puts the filled 5f levels of plutonium too high and the empty ones too low, so the real gap may be much wider than r²SCAN's, as it was by 1.5 to 2 eV in our tests of three dioxides.", "With spin–orbit coupling a gap in r²SCAN+U is usually too narrow, so it needn't be nearer the real one than the gap without."], "caution": "Some of these results are doubtful; see the notes after them.", "values": {"magnetic_order": "antiferromagnetic", "kind_of_order_is_decided_in_this_method": false, "net_moment_μB_per_formula_unit": 0.0, "site_moments_μB": {"Ni": [1.67, -1.67], "Pu": [1.16, -1.16], "O": [0.11, -0.11]}, "with_spin_orbit": {"sizes_of_spin_moments_μB": {"Ni": 1.67, "Pu": 1.07}}, "without_it_on_the_same_k_points": {"sizes_of_spin_moments_μB": {"Ni": 1.67, "Pu": 1.16}}, "list_of_orders": [{"order": "the ground state's order (spins opposed in all of the Ni–Pu pairs at 3.04 Å and none at 5.31 Å)", "energy_meV_per_magnetic_atom": -8.7}, {"order": "spins opposed in all of the Ni–Pu pairs at 3.04 Å and half at 5.31 Å", "energy_meV_per_magnetic_atom": -8.6}, {"order": "Ni opposed to Pu (spins opposed in all of the Ni–Pu pairs at 3.04 Å and all at 5.31 Å)", "energy_meV_per_magnetic_atom": -8.5}, {"order": "spins opposed in 2/3 of the Ni–Pu pairs at 3.04 Å and all at 5.31 Å", "energy_meV_per_magnetic_atom": -5.5}, {"order": "parallel spins", "energy_meV_per_magnetic_atom": 0}]}, "structure": {"cell": {"a": 5.268, "c": 10.631}, "sites": [["La", "2b", 0, 0, 0], ["Ni", "2c", "1/3", "2/3", 0.25], ["Pu", "2d", "2/3", "1/3", 0.25], ["O", "12i", 0.0095, 0.3644, 0.6436]], "relaxed_in": "r²SCAN+U (U = 2.4 eV on Ni)", "starting_structure": "a calculated one from the Alexandria database"}, "ground_state": {"method": "r²SCAN+U", "program": "dft", "energy_above_hull_meV_per_atom": 43}, "notes_on_the_results": {"notes": ["By their coarse meshes of k-points, the list's energies can be several meV off.", "The magnetic order is undecided, since the lowest states are too close to rank with confidence. One of them has a net moment of 1.0 μB per formula unit, and the values are for another. Spins are opposed in all of the Ni–Pu pairs at 3.04 Å. The spins form alternating (100) layers, 1.5 to 3.0 Å apart.", "This is the lowest state found from 15 collinear starts. The list's distances and energies, per Ni or Pu atom, are from rougher runs with fewer k-points, on the structure relaxed from parallel spins. With the two compared states relaxed and with the full k-points, this state lies 9.0 meV per Ni or Pu atom below parallel spins. The gap depends on the order: in r²SCAN+U and on the same k-points, another state, with a net moment of 1.0 μB per formula unit, has a gap that is 0.07 eV narrower. The list leaves out further states, from −5.4 up."]}}